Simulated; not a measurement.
{"formula": "KAg11V4O16", "space_group": "Pbca", "property": "relaxed structure and ground state", "method": {"name": "PBE+D3", "program": "dft", "in_general": "The crystal is relaxed with density functional theory in a plane-wave PAW code, using PBE+D3, with spin. That is PBE, a GGA functional, with the D3(BJ) correction for dispersion forces. DFT starts from a learned potential's guess (PET-MAD or PET-OMat) where that lies near the starting structure, and from the starting structure too where the guess goes far. A few collinear magnetic orders are tried wherever a moment survives, and the relaxation keeps the starting symmetry unless such an order lowers it. All this is at 0 K, for perfectly ordered crystals, without zero-point energy, spin–orbit coupling or a Hubbard U."}, "structure": {"cell": {"a": 10.446, "b": 16.525, "c": 10.603}, "sites": [["K", "4a", 0, 0, 0], ["Ag", "4b", 0, 0, 0.5], ["Ag", "8c", 0.0263, 0.137, 0.2771], ["Ag", "8c", 0.0313, 0.6357, 0.791], ["Ag", "8c", 0.2092, 0.6253, 0.9902], ["Ag", "8c", 0.2102, 0.1234, 0.4741], ["Ag", "8c", 0.2467, 0.2457, 0.7676], ["V", "8c", -0.0004, 0.2313, 0.9854], ["V", "8c", 0.2404, 0.0029, 0.7353], ["O", "8c", 0.0847, 0.667, 0.4216], ["O", "8c", 0.0803, 0.0006, 0.6852], ["O", "8c", 0.0913, 0.2075, 0.5864], ["O", "8c", 0.1026, 0.1765, 0.8909], ["O", "8c", 0.1061, 0.7136, 0.1156], ["O", "8c", 0.1801, 0.0804, 0.1754], ["O", "8c", 0.1858, 0.588, 0.6761], ["O", "8c", 0.2409, 0.003, 0.8985]], "relaxed_in": "PBE+D3", "starting_structure": "a measured one from the Crystallography Open Database", "before_relaxation": {"space_group": "Pbca", "cell": {"a": 10.545, "b": 16.533, "c": 10.629}, "sites": [["K", "4a", 0, 0, 0], ["Ag", "4b", 0, 0, 0.5], ["Ag", "8c", 0.0185, 0.133, 0.2771], ["Ag", "8c", 0.0263, 0.632, 0.7862], ["Ag", "8c", 0.2149, 0.6259, 0.9903], ["Ag", "8c", 0.2156, 0.1233, 0.4781], ["Ag", "8c", 0.2449, 0.2462, 0.7547], ["V", "8c", 0.0012, 0.2316, 0.9866], ["V", "8c", 0.2405, 0.001, 0.7363], ["O", "8c", 0.0813, 0.6674, 0.421], ["O", "8c", 0.0836, 0.0002, 0.6836], ["O", "8c", 0.0892, 0.2055, 0.5844], ["O", "8c", 0.104, 0.1804, 0.8909], ["O", "8c", 0.104, 0.7136, 0.1089], ["O", "8c", 0.185, 0.0844, 0.1836], ["O", "8c", 0.1846, 0.5846, 0.6779], ["O", "8c", 0.2436, 0.0029, 0.8977]]}}, "values": {"volume_Å3_per_atom": 14.3, "density_g_per_cm3": 6.12, "formation_energy_eV_per_atom": -1.171, "band_gap_eV": 0.83, "least_direct_gap_eV": 0.83, "magnetic_order": "none"}, "measured": ["The calculation began from the structure of COD 1509622 (Jansen and Kovalevskiy, Zeitschrift fuer Anorganische und Allgemeine Chemie, 2006, doi:10.1002/zaac.200500411)."], "notes_on_the_results": {"notes": ["Relaxed KAg₁₁V₄O₁₆: space group Pbca, 128 atoms in the primitive cell, 14.30 Å³ per atom, 6.12 g/cm³", "Neighbours: K has 12 O at 2.74 to 3.44 Å [distorted KO₁₂ icosahedron]. Ag1 has 4 O (2 at 2.14 and 2 at 2.91 Å, the nearest two 180° apart) and 6 Ag (4 at 3.01 and 2 at 3.17 Å). Ag2 has 4 O (2 at 2.15 to 2.19 and 2 at 2.46 to 2.56 Å, the nearest two 169° apart) and 2 Ag at 2.85 and 3.01 Å [AgO₄, with angles of 91 to 169°]. Ag3 has 4 O (2 at 2.17 to 2.18 and 2 at 2.48 to 2.53 Å, the nearest two 166° apart) and 3 Ag (1 at 2.82, 1 at 2.96 and 1 at 3.17 Å) [AgO₄, with angles of 89 to 166°]. Ag4 and Ag5 have 4 O at 2.21 to 2.47 Å and 3 Ag at 2.82 to 3.12 Å [AgO₄, with angles of 83 to 158°]. Ag6 has 6 O at 2.30 to 3.11 Å and 4 Ag at 2.96 to 3.12 Å. V1 and V2 have 4 O at 1.70 to 1.79 Å [VO₄ tetrahedron, angles 107 to 114°]. O1 and O8 have 1 V at 1.70 to 1.73 Å, 3 Ag (2 at 2.29 to 2.46 and 1 at 2.80 to 2.91 Å) and 1 K at 2.74 to 3.02 Å. O2 has 1 V at 1.75 Å, 3 Ag (1 at 2.14, 1 at 2.53 and 1 at 2.56 Å) and 1 K at 3.44 Å. O3 has 1 V at 1.76 Å and 3 Ag (1 at 2.18, 1 at 2.21 and 1 at 2.59 Å). O4 has 1 V at 1.73 Å, 3 Ag (1 at 2.30, 1 at 2.39 and 1 at 2.48 Å) and 1 K at 3.32 Å. O5 has 1 V at 1.79 Å and 3 Ag (1 at 2.19, 1 at 2.25 and 1 at 2.33 Å). O6 has 1 V at 1.73 Å, 2 Ag at 2.15 and 2.40 Å and 1 K at 2.96 Å. O7 has 1 V at 1.72 Å, 3 Ag (1 at 2.17, 1 at 2.47 and 1 at 2.87 Å) and 1 K at 3.06 Å. The shortest Ag–V distance is 3.11 Å, K–Ag 3.66 Å and K–V 3.68 Å.", "DFT ends in this structure both from the starting structure and from a learned potential's guess.", "Formation energy: −1.171 eV per atom, from bcc K (space group Im-3m), fcc Ag (space group Fm-3m), bcc V (space group Im-3m) and O₂ molecules.", "Magnetism: no moments. No lower state came from starting with parallel or opposed spins.", "Band gap (PBE+D3): 0.83 eV, direct, at Γ. The valence bands are as high at a point near k = (0, 0.33, 0), to within 0.01 eV. Here k is in the reciprocal axes of the conventional cell."]}, "run_times": {"this_calculation": ["The learned potential PET-OMat, first guess at the structure, which DFT may not use (128 atoms): 26 s on 4 vCPUs (AMD EPYC).", "PBE+D3 single point, 8 runs (128 atoms): from 1.9 min to 3.3 min (both of those: 8 k-points, spin-polarised) on 16 vCPUs, summing to 21 min.", "PBE+D3 relaxation, 2 runs (128 atoms): 78 s (8 k-points, 6 steps) and 4.3 min (18 k-points, 8 steps) on 16 vCPUs.", "PBE+D3 single point with band energies, 2 runs (128 atoms, 18 k-points): 2.8 min (bands at 17 k-points) and 14 min (bands at 45 k-points) on 16 vCPUs.", "s-dftd3, D3 dispersion energies at several volumes (128 atoms): 1 s on 4 vCPUs (Intel Xeon).", "Together these used 11 vCPU-hours."]}}